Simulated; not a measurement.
{"formula": "KTlPuCl6", "space_group": "P-31c", "property": "a calculation that gave no result", "of": {"calculation": "harmonic phonons", "settings": {"functional": "r2SCAN", "listed": true}}, "method": {"name": "harmonic phonons, for the crystal as relaxed in r²SCAN+rVV10", "program": "dft"}, "notes": ["The remaining notes are on the crystal's structure and ground state.", "A partly filled 5f shell has several states in r²SCAN, and a calculation can end in one that is up to 0.1 eV per atom above the lowest, with another gap and another ranking of the magnetic orders.", "r²SCAN puts the filled 5f levels of plutonium too high and the empty ones too low, so the real gap may be much wider than r²SCAN's, as it was by 1.5 to 2 eV in our tests of three dioxides.", "With spin–orbit coupling a gap in r²SCAN+rVV10 is usually too narrow, so it needn't be nearer the real one than the gap without.", "r²SCAN+rVV10 can choose the wrong magnetic order, or give one to a crystal that really has none."], "caution": "The crystal's structure or ground state is in some doubt; see the notes after the results.", "structure": {"cell": {"a": 7.663, "c": 11.675}, "sites": [["K", "2c", "1/3", "2/3", 0.25], ["Tl", "2b", 0, 0, 0], ["Pu", "2d", "2/3", "1/3", 0.25], ["Cl", "12i", 0.0496, 0.386, 0.6257]], "relaxed_in": "r²SCAN+rVV10", "starting_structure": "a calculated one from the Alexandria database"}, "ground_state": {"method": "r²SCAN+rVV10", "program": "dft", "energy_above_hull_meV_per_atom": 39, "magnetic_order": "ferromagnetic", "kind_of_order_is_decided_in_this_method": false}, "notes_on_the_results": {"notes": ["No spectrum is given, since one of its calculations didn't finish.", "The remaining notes are on the crystal's structure and ground state.", "The ground state's moments on plutonium are the spins alone, without the orbital moments that spin–orbit coupling brings. The real moments on plutonium, and their order, may be quite different, or they may vanish.", "The magnetic order is undecided, since the lowest states are too close to rank with confidence.", "A distortion to a lower symmetry strains the crystal by up to 0.2% and shifts atoms by up to 0.07 Å, which is averaged out in the structure that is given.", "The magnetic order is in doubt, since the runs that ranked the orders may have filled the orbitals differently.", "The ground state's band edges weren't searched for again with spin–orbit coupling, so its gap with that may be too wide."]}, "run_times": {"this_calculation": ["r²SCAN+rVV10 single point, 3 runs (36 atoms, 32 k-points, spin-polarised): 15 to 34 min each on 16 vCPUs, summing to 74 min.", "r²SCAN+rVV10 single point (36 atoms, 32 k-points, spin-polarised): 46 min on 32 vCPUs (Intel Xeon).", "r²SCAN+rVV10 single point, with its SCF unconverged, 56 runs (spin-polarised): from 28 min (36 atoms, 32 k-points) to 3.6 h (72 atoms, 16 k-points) on 16 vCPUs, summing to 109 h.", "r²SCAN+rVV10 single point, unfinished (72 atoms, 16 k-points, spin-polarised): 5.0 h on 16 vCPUs (Intel Xeon).", "Together these used 1869 vCPU-hours."]}}